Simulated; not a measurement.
{"material": "amorphous Ti₀.₉Sc₀.₁O₁.₉₅ on monolayer MoTe₂", "family": "amorphous insulators on monolayer channels", "design": {"channel": "MoTe2", "host": "Ti", "guest": "Sc", "share": 0.1, "nitrogen": 0}, "what": "one cell of amorphous Ti₀.₉Sc₀.₁O₁.₉₅", "formula": "Sc4Ti32O70", "method": "Quenched from the melt with the learned potential PET-MAD, which also gave the vibrations, and relaxed with its cell in r²SCAN (our DFT code). The gap with vibrations is from one snapshot, so its difference from the gap at rest is noisy. A gap is at Γ. It passes over one filled level for every 20 anions, and up to as many empty ones that are spread over fewer than ten atoms. The number of empty levels that are passed over is 1 in r²SCAN, 0 in HSE06, and in dielectric-dependent PBE0 0 at rest and 2 in the snapshot. So those four gaps may not all end on the same level. With no empty level passed over in each, and the same filled ones, the gaps would be 3.25, 4.46, 4.94 and 4.58 eV. Our DFT code is version 0.2.0, and VASP is version 6.6.1, in our patched build r10. PET-MAD gives forces in two ways, as the gradient of its energy and by a quicker direct prediction, which needn't agree with it. This cell was quenched with the gradient, and the glasses in the method's own check against measurements with the direct forces. The optical permittivity is from r²SCAN in VASP.", "check_against_measurements": {"summary": "This method failed its check, against 20 barriers for holes by photoemission on MoS₂ and WS₂ of one or more layers. A change of insulator was 1.31 eV off (root mean square), where 0.5 was allowed and predicting no change gives 1.28. The values were 1.0 eV off, and the worst, one each of TiO₂ and ZnO, 2.5 eV. Three changes of channel on silica were 0.95 eV off, against 0.57. Six conduction edges by internal photoemission were from 0.4 eV too low to 1.4 eV too high. These figures are from before hydrogen was tethered to the anions in the melt. The channel's gap, which the barrier for electrons subtracts, is unchecked, as are the density, the permittivity and the bonds.", "properties": {}}, "caveats": ["By our own rule, a cell is partly crystallised if its cations' strongest Bragg peak is over half a perfect crystal's. Glassy ones have 0.15 to 0.4 of it, and some lie between.", "The hybrid's gaps of these glasses can miss those of real films by about 2 eV either way. Silica's is 9.9 eV against a measured 8.9 (Afanas'ev and Stesmans, 2000)."], "quench_ps": 13.8, "partly_crystallised": false, "density_g_cm3": 3.399, "optical_permittivity_zz": 4.551, "gap_ev": {"r2scan": 3.39, "hse06": 4.462, "dielectric_dependent_pbe0": 4.935, "dielectric_dependent_pbe0_with_vibrations": 4.883}, "cations": {"Sc": {"anions_around": 6.5, "median_bond_angstrom": 2.145}, "Ti": {"anions_around": 5.219, "median_bond_angstrom": 1.904}}, "largest_force_left_ev_angstrom": 0.053, "structure_from_learned_potential": {"lattice_angstrom": [[11.178, 0.0, 0.0], [0.0, 11.178, 0.0], [0.0, 0.0, 11.178]], "sites_fractional": [["O", 0.3811, 0.3222, 0.2405], ["O", 0.5507, 0.9894, 0.8121], ["O", 0.4262, 0.1276, 0.1097], ["O", 0.8601, 0.8179, 0.7605], ["O", 0.8997, 0.5581, 0.6465], ["O", 0.1456, 0.465, 0.5845], ["Ti", 0.6798, 0.564, 0.954], ["Ti", 0.0689, 0.6232, 0.2423], ["Ti", 0.6495, 0.8307, 0.5123], ["Ti", 0.0498, 0.5351, 0.6947], ["Ti", 0.4543, 0.0534, 0.9615], ["Ti", 0.1465, 0.0962, 0.6538], ["Ti", 0.6171, 0.0928, 0.4351], ["O", 0.991, 0.9787, 0.914], ["O", 0.5224, 0.9289, 0.0526], ["O", 0.4788, 0.437, 0.5273], ["Ti", 0.3267, 0.4538, 0.6046], ["O", 0.0276, 0.4969, 0.3421], ["O", 0.6419, 0.5805, 0.6202], ["Ti", 0.695, 0.2613, 0.2132], ["O", 0.6183, 0.7841, 0.1851], ["O", 0.5684, 0.7072, 0.4368], ["Ti", 0.4688, 0.367, 0.8562], ["Sc", 0.853, 0.0819, 0.9969], ["O", 0.9378, 0.3338, 0.4629], ["O", 0.3923, 0.3853, 0.0043], ["O", 0.0291, 0.9815, 0.667], ["O", 0.1645, 0.8496, 0.8651], ["O", 0.7612, 0.4309, 0.9286], ["Ti", 0.01, 0.8702, 0.7799], ["Ti", 0.4296, 0.9702, 0.6661], ["Ti", 0.7874, 0.2991, 0.8305], ["O", 0.7945, 0.7517, 0.5253], ["Ti", 0.7808, 0.6693, 0.6638], ["O", 0.5775, 0.0243, 0.2806], ["O", 0.7979, 0.8935, 0.2345], ["O", 0.3459, 0.6037, 0.6623], ["O", 0.5197, 0.4802, 0.3196], ["Ti", 0.7959, 0.2766, 0.5331], ["O", 0.6025, 0.3519, 0.1239], ["O", 0.2812, 0.6172, 0.8967], ["O", 0.733, 0.4147, 0.4755], ["O", 0.0555, 0.4303, 0.8196], ["Ti", 0.077, 0.2894, 0.9017], ["O", 0.1215, 0.2032, 0.5346], ["O", 0.3048, 0.0205, 0.924], ["O", 0.0962, 0.6967, 0.7186], ["Sc", 0.5145, 0.66, 0.7397], ["O", 0.537, 0.5161, 0.8543], ["O", 0.2832, 0.3618, 0.4516], ["Sc", 0.6888, 0.8521, 0.8486], ["O", 0.3593, 0.9147, 0.301], ["O", 0.3437, 0.7635, 0.0968], ["Ti", 0.1487, 0.9905, 0.9795], ["O", 0.55, 0.7471, 0.912], ["O", 0.1451, 0.9271, 0.1303], ["O", 0.0998, 0.5946, 0.0849], ["O", 0.8252, 0.3644, 0.2351], ["O", 0.7103, 0.1223, 0.1182], ["O", 0.749, 0.5856, 0.3352], ["Ti", 0.5924, 0.1542, 0.749], ["O", 0.3167, 0.5316, 0.1627], ["O", 0.7741, 0.6364, 0.0776], ["O", 0.0926, 0.2631, 0.2914], ["O", 0.2507, 0.1157, 0.2446], ["O", 0.7902, 0.1597, 0.3809], ["Ti", 0.4407, 0.3285, 0.3921], ["Ti", 0.234, 0.5228, 0.0284], ["Ti", 0.1119, 0.3326, 0.439], ["Ti", 0.4713, 0.4564, 0.1586], ["O", 0.6009, 0.2567, 0.35], ["O", 0.4342, 0.1508, 0.4168], ["Ti", 0.4062, 0.0682, 0.2753], ["Ti", 0.2517, 0.7278, 0.7857], ["O", 0.0209, 0.0196, 0.3622], ["Ti", 0.8634, 0.4535, 0.3581], ["O", 0.183, 0.7217, 0.3034], ["Ti", 0.0825, 0.1095, 0.234], ["O", 0.6237, 0.3179, 0.7702], ["O", 0.9375, 0.7093, 0.2451], ["O", 0.629, 0.8011, 0.6768], ["Ti", 0.5024, 0.7518, 0.0675], ["O", 0.7434, 0.1381, 0.8486], ["O", 0.1683, 0.3662, 0.0194], ["Ti", 0.6641, 0.9535, 0.1437], ["O", 0.6725, 0.1649, 0.5849], ["O", 0.453, 0.133, 0.6711], ["O", 0.353, 0.3705, 0.7421], ["O", 0.9269, 0.0886, 0.1741], ["O", 0.543, 0.5853, 0.0798], ["O", 0.753, 0.9284, 0.998], ["O", 0.4938, 0.199, 0.8941], ["Ti", 0.6082, 0.5498, 0.4512], ["O", 0.1408, 0.1801, 0.796], ["O", 0.8543, 0.3008, 0.683], ["O", 0.526, 0.9581, 0.531], ["Ti", 0.2553, 0.8318, 0.2129], ["Ti", 0.8647, 0.0178, 0.327], ["Sc", 0.2849, 0.2469, 0.1085], ["O", 0.9232, 0.2477, 0.935], ["O", 0.3862, 0.8126, 0.739], ["O", 0.1296, 0.145, 0.0452], ["O", 0.2725, 0.9989, 0.6299], ["O", 0.7317, 0.6569, 0.8312], ["O", 0.7338, 0.9624, 0.4459], ["Ti", 0.7745, 0.7077, 0.2171]]}, "structure_after_r2scan": {"lattice_angstrom": [[11.26, 0.085, -0.011], [0.085, 11.213, 0.021], [-0.011, 0.021, 10.956]], "sites_fractional": [["O", 0.3812, 0.3222, 0.2395], ["O", 0.5521, 0.9891, 0.8107], ["O", 0.4243, 0.1255, 0.1116], ["O", 0.8591, 0.8175, 0.7569], ["O", 0.9011, 0.558, 0.638], ["O", 0.1445, 0.467, 0.583], ["Ti", 0.6788, 0.5657, 0.9549], ["Ti", 0.0723, 0.6224, 0.245], ["Ti", 0.6459, 0.8302, 0.5072], ["Ti", 0.0485, 0.5367, 0.6943], ["Ti", 0.454, 0.053, 0.9612], ["Ti", 0.1436, 0.0946, 0.6526], ["Ti", 0.6192, 0.0929, 0.4378], ["O", 0.9912, 0.9779, 0.913], ["O", 0.5239, 0.9282, 0.0529], ["O", 0.4771, 0.4377, 0.5299], ["Ti", 0.3254, 0.4561, 0.6032], ["O", 0.0319, 0.4926, 0.3415], ["O", 0.6443, 0.5787, 0.6203], ["Ti", 0.6954, 0.264, 0.2107], ["O", 0.6195, 0.7857, 0.191], ["O", 0.5628, 0.7057, 0.4367], ["Ti", 0.4696, 0.3686, 0.8557], ["Sc", 0.8533, 0.0798, 0.9962], ["O", 0.9386, 0.3354, 0.4634], ["O", 0.3899, 0.387, 0.0041], ["O", 0.0289, 0.9789, 0.6622], ["O", 0.1654, 0.8528, 0.8599], ["O", 0.7601, 0.4318, 0.9299], ["Ti", 0.009, 0.8691, 0.7779], ["Ti", 0.4289, 0.9738, 0.6665], ["Ti", 0.7851, 0.2993, 0.8323], ["O", 0.7904, 0.7493, 0.5163], ["Ti", 0.782, 0.6695, 0.6604], ["O", 0.5761, 0.0235, 0.281], ["O", 0.8, 0.892, 0.236], ["O", 0.3437, 0.6067, 0.6604], ["O", 0.5208, 0.4758, 0.319], ["Ti", 0.7976, 0.2766, 0.5306], ["O", 0.6013, 0.3513, 0.1172], ["O", 0.2798, 0.6201, 0.8962], ["O", 0.7331, 0.4135, 0.4725], ["O", 0.0528, 0.4298, 0.8206], ["Ti", 0.0732, 0.2879, 0.9046], ["O", 0.1212, 0.2047, 0.5338], ["O", 0.3058, 0.0215, 0.9215], ["O", 0.0947, 0.6963, 0.7181], ["Sc", 0.5136, 0.6608, 0.7373], ["O", 0.5364, 0.5175, 0.8533], ["O", 0.2834, 0.3623, 0.4514], ["Sc", 0.6906, 0.8501, 0.8473], ["O", 0.3601, 0.9127, 0.3089], ["O", 0.3472, 0.7653, 0.0996], ["Ti", 0.15, 0.9909, 0.9763], ["O", 0.5538, 0.745, 0.912], ["O", 0.149, 0.927, 0.13], ["O", 0.0992, 0.595, 0.0841], ["O", 0.8258, 0.3652, 0.2336], ["O", 0.7125, 0.1211, 0.1219], ["O", 0.7463, 0.5843, 0.3346], ["Ti", 0.5928, 0.1551, 0.7497], ["O", 0.316, 0.5344, 0.1625], ["O", 0.7734, 0.6401, 0.0776], ["O", 0.0933, 0.2643, 0.288], ["O", 0.2509, 0.1139, 0.248], ["O", 0.7926, 0.1596, 0.3834], ["Ti", 0.4424, 0.328, 0.3937], ["Ti", 0.2328, 0.5213, 0.0265], ["Ti", 0.1126, 0.3362, 0.438], ["Ti", 0.4687, 0.4556, 0.1565], ["O", 0.6017, 0.2549, 0.3483], ["O", 0.4358, 0.1524, 0.4201], ["Ti", 0.4059, 0.0656, 0.2801], ["Ti", 0.2525, 0.7286, 0.7802], ["O", 0.0219, 0.0206, 0.3669], ["Ti", 0.8654, 0.4555, 0.3564], ["O", 0.1843, 0.7206, 0.3075], ["Ti", 0.0839, 0.1104, 0.2355], ["O", 0.6219, 0.3189, 0.7706], ["O", 0.9382, 0.7039, 0.251], ["O", 0.6298, 0.7989, 0.674], ["Ti", 0.5049, 0.7522, 0.0708], ["O", 0.7415, 0.1387, 0.8502], ["O", 0.1683, 0.365, 0.0202], ["Ti", 0.6645, 0.9527, 0.1457], ["O", 0.671, 0.168, 0.5861], ["O", 0.4515, 0.1344, 0.6724], ["O", 0.3504, 0.3724, 0.7432], ["O", 0.9295, 0.0852, 0.1742], ["O", 0.543, 0.5859, 0.083], ["O", 0.7537, 0.9289, 0.9976], ["O", 0.4933, 0.1998, 0.8958], ["Ti", 0.6082, 0.5491, 0.4507], ["O", 0.1356, 0.1756, 0.7982], ["O", 0.8544, 0.2992, 0.6846], ["O", 0.5264, 0.9601, 0.5302], ["Ti", 0.2576, 0.8311, 0.2181], ["Ti", 0.8675, 0.0184, 0.327], ["Sc", 0.2833, 0.2448, 0.1096], ["O", 0.9205, 0.247, 0.938], ["O", 0.3874, 0.813, 0.7383], ["O", 0.1282, 0.145, 0.0463], ["O", 0.2718, 0.0011, 0.6285], ["O", 0.7346, 0.6557, 0.8302], ["O", 0.7332, 0.9636, 0.4478], ["Ti", 0.7761, 0.7093, 0.2203]]}, "run_times": ["r²SCAN and HSE06 on the channel in our DFT code, 2 runs (3 to 12 atoms): 17 to 235 s each on 16 vCPUs (AMD EPYC, Intel Xeon).", "melt and quench of the film with PET-MAD, 16 runs (142 atoms): 2,357 to 2,629 s each on 4 vCPUs (AMD EPYC).", "relaxation of the sheet on the film with PET-MAD and D3, 16 runs (178 atoms): 310 to 706 s each on 4 vCPUs (AMD EPYC, Intel Xeon).", "r²SCAN+rVV10 relaxation of the stack in our DFT code, 16 runs (178 atoms): 113 to 426 s each on 16 vCPUs (AMD EPYC, Intel Xeon).", "melt, quench and vibrations of the glass with PET-MAD, on its energy's gradient, 6 runs (106 atoms): 3,785 to 3,989 s each on 4 vCPUs (AMD EPYC).", "r²SCAN relaxation of the glass in our DFT code, 6 runs (106 atoms): 157 to 917 s each on 16 vCPUs (AMD EPYC, Intel Xeon).", "levels of the glass in our DFT code, once with HSE06 and twice with dielectric-dependent PBE0, 6 runs (106 atoms): 268 to 999 s each on 16 vCPUs (AMD EPYC, Intel Xeon)."]}